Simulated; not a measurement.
{"formula": "Zr2GaN", "space_group": "R3m", "property": "relaxed structure and formation energy", "method": {"name": "r²SCAN", "program": "dft", "known_error": "On compounds other than oxides and halides in our tests, it missed measured formation enthalpies by 0.06 eV per atom and volumes by 1.6% on average. Its competing phases and elements may have used one too. Put on one zero, their energies agreed within 0.13 meV per atom in nine of ten, but about one magnetic run in fifty ended in another state."}, "notes": ["A learned potential took the relaxation's first steps, and DFT finished it. No distortion of lower symmetry was looked for, except any that an order of spins or orbitals brings, so the crystal may be unstable against one.", "The hull is built from a list of measured and predicted phases of these elements, in the same method. Most of those were relaxed by a learned potential and then loosely by DFT, which in a few left the potential's cell as it was.", "In our tests the cohesive energies of 22 transition metals missed by 0.4 eV per atom on average, and a compound carries its elements' errors in proportion.", "The states at the Fermi level are averaged over about 0.1 eV.", "A label such as Zr1 counts that element's sites, in the structure's order.", "The formation energy is relative to ω-Zr (lower in r²SCAN than its usual form), α-Ga and N₂ molecules."], "values": {"formation_energy_eV_per_atom": -1.243, "energy_above_hull_meV_per_atom": 96, "cohesive_energy_eV_per_atom": 5.99, "band_gap_eV": 0.0, "states_at_fermi_level_per_eV_per_atom": 0.37, "unenhanced_sommerfeld_coefficient_mJ_per_K2_per_mol_of_atoms": 0.87, "density_g_per_cm3": 6.84, "volume_Å3_per_atom": 16.14, "magnetic_order": "none", "dimensions_of_bonding": 3, "is_polar": true, "nearest_neighbours_Å": {"Zr–N": 2.25, "Zr–Ga": 2.92}, "neighbours": {"Zr1": "3 N at 2.25 Å, 3 Ga at 2.92 Å and 9 Zr (3 at 3.17 and 6 at 3.25 Å)", "Zr2": "3 N at 2.28 Å, 3 Ga at 2.95 Å and 9 Zr (3 at 3.17 and 6 at 3.25 Å)", "Ga": "6 Zr (3 at 2.92 and 3 at 2.95 Å) and 6 Ga at 3.25 Å", "N": "6 Zr (3 at 2.25 and 3 at 2.28 Å) [NZr₆ octahedron]"}, "lowest_mixture_of_other_formulas": [{"formula": "ZrGa", "space_group": "I4_1/amd", "share_of_atoms": 0.5, "formation_energy_eV_per_atom": -0.724, "structure_is_from": "the Materials Project"}, {"formula": "ZrN", "space_group": "P6_3/mmc", "share_of_atoms": 0.5, "formation_energy_eV_per_atom": -1.953, "structure_is_from": "our own calculations"}], "energy_above_that_mixture_meV_per_atom": 96}, "structure": {"cell": {"a": 3.249, "c": 21.187}, "sites": [["Zr", "3a", 0, 0, 0], ["Zr", "3a", 0, 0, 0.213], ["Ga", "3a", 0, 0, 0.4392], ["N", "3a", 0, 0, 0.6078]], "relaxed_in": "r²SCAN", "before_relaxation": {"source": "a calculated one from the Alexandria database", "space_group": "R3m", "cell": {"a": 3.27, "c": 21.292}, "sites": [["Zr", "3a", 0, 0, 0], ["Zr", "3a", 0, 0, 0.2132], ["Ga", "3a", 0, 0, 0.4393], ["N", "3a", 0, 0, 0.6076]]}}, "notes_on_the_results": {"notes": ["Another structure of this formula, one built by analogy with a form of Zr₂InN, in space group P6_3/mmc, lies 26 meV per atom below the crystal. That structure has a formation energy of −1.269 eV per atom and 16.1 Å³ per atom, and is listed with 8 atoms in its primitive cell. On its own mesh of k-points, that structure's gap is zero in r²SCAN.", "The ZrN in the mixture lies 16 meV per atom below a measured form, which is in space group Fm-3m (COD 1538058).", "No lower state came from starting with parallel spins."]}, "run_times": {"relaxation_and_ground_state": ["The learned potential PET-MAD, first guess at the structure, which DFT may not use (4 atoms): 11 s on 4 vCPUs (AMD EPYC).", "r²SCAN single point, 4 runs (4 atoms): from 6 s (578 k-points, light settings) to 10 s (578 k-points, spin-polarised, light settings) on 4 vCPUs (AMD EPYC), summing to 33 s.", "r²SCAN relaxation (4 atoms, 722 k-points, 5 steps): 12 s on 4 vCPUs (AMD EPYC).", "r²SCAN relaxation (4 atoms, 3,200 k-points, 4 steps): 12 s on 16 vCPUs (AMD EPYC).", "r²SCAN single point with band energies (4 atoms, 722 k-points, bands at 319 k-points): 18 s on 4 vCPUs (AMD EPYC).", "Together these used 8.1 vCPU-minutes."]}}